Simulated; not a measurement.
{"formula": "K3Mo(PO4)2", "space_group": "P-3m1", "property": "a calculation that gave no result", "of": {"calculation": "magnetocrystalline anisotropy", "settings": {"functional": "r2SCAN", "self-consistent": false}}, "method": {"name": "magnetocrystalline anisotropy, for the crystal as relaxed in r²SCAN+U (U = 2.7 eV on Mo)", "program": "dft"}, "notes": ["The remaining notes are on the crystal's structure and ground state.", "The gap in r²SCAN+U may be too narrow, but a U on Mo or W can also open a gap in a crystal that is really a metal.", "r²SCAN+U can choose the wrong magnetic order, or give one to a crystal that really has none."], "caution": "The crystal's structure or ground state is in some doubt; see the notes after the results.", "structure": {"cell": {"a": 5.499, "c": 7.501}, "sites": [["K", "1a", 0, 0, 0], ["K", "2d", "1/3", "2/3", 0.2779], ["Mo", "1b", 0, 0, 0.5], ["P", "2d", "1/3", "2/3", 0.7372], ["O", "2d", "1/3", "2/3", 0.9374], ["O", "6i", 0.1803, 0.8197, 0.6659]], "relaxed_in": "r²SCAN+U (U = 2.7 eV on Mo)", "starting_structure": "a calculated one from the Alexandria database"}, "ground_state": {"method": "r²SCAN+U", "program": "dft", "energy_above_hull_meV_per_atom": 0, "magnetic_order": "antiferromagnetic"}, "notes_on_the_results": {"notes": ["The anisotropy is not settled, since second variation couldn't be solved, and self-consistent runs alone aren't made for an order of so low a symmetry. The finest k-mesh has 36 points, with a smearing of 0.05 eV.", "The remaining notes are on the crystal's structure and ground state.", "A non-collinear magnetic order, of which none was calculated, is likely to be lower."]}, "run_times": {"this_calculation": ["r²SCAN single point with force-theorem magnetic anisotropy, stopped by an error (28 atoms, 36 k-points, spin-polarised): 46 s on 16 vCPUs (Intel Xeon).", "r²SCAN single point (28 atoms, 36 k-points, spin-polarised): 8 s on 16 vCPUs (AMD EPYC).", "pymatgen, Ewald sums of magnetic dipoles: 1 s on 4 vCPUs (AMD EPYC).", "Together these used 14 vCPU-minutes."]}}